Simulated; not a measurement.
{"formula": "KPuSnS3", "space_group": "P2_1/m", "property": "effective masses", "method": {"name": "r²SCAN+rVV10 without spin–orbit coupling or phonons, as the bare bands' conductivity masses, averaged over each edge's carriers at 300 K", "program": "The DFT code and BoltzTraP2 26.3.1", "known_error": "We have no test on magnets or on bands as narrow as its electrons', whose masses depend strongly on the functional, and whose real carriers often hop as small polarons."}, "notes": ["The layers lie in the ab plane.", "A carrier's mass is the harmonic mean over directions.", "The distance to the next band is the least at one k-point, among the states within 0.1 eV of the edge.", "A density-of-states mass is that of one band with both spins which would hold as many carriers.", "The moments are held in their order, which a real crystal may have lost at 300 K. Another order, even of nearly the same energy, can halve or double a heavy mass.", "Values are capped at 50 mₑ. A heavier mass is only rough, and the interpolation's noise can make it far too light.", "In reality an actinide's 5f bands are much changed by spin–orbit coupling and by correlation, which are left out, so the figures for any edge that is made of them are only a rough guide.", "Coordinates of k are in the reciprocal axes of the conventional cell.", "The remaining notes are on the crystal's structure and ground state.", "A partly filled 5f shell has several states in r²SCAN, and a calculation can end in one that is up to 0.1 eV per atom above the lowest, with another gap and another ranking of the magnetic orders.", "r²SCAN puts the filled 5f levels of plutonium too high and the empty ones too low, so the real gap may be much wider than r²SCAN's.", "With spin–orbit coupling a gap in r²SCAN+rVV10 is usually too narrow, so it needn't be nearer the real one than the gap without.", "r²SCAN+rVV10 can choose the wrong magnetic order, or give one to a crystal that really has none."], "caution": "Some of these results are doubtful; see the notes after them.", "structure": {"cell": {"a": 7.913, "b": 4.08, "c": 11.467, "beta": 106.42}, "sites": [["K", "2e", 0.1953, 0.25, 0.2336], ["Pu", "2e", 0.6331, 0.25, 0.1495], ["Sn", "2e", 0.176, 0.25, 0.5601], ["S", "2e", 0.1144, 0.25, 0.7667], ["S", "2e", 0.609, 0.25, 0.3893], ["S", "2e", 0.6175, 0.25, 0.9061]], "relaxed_in": "r²SCAN+rVV10", "starting_structure": "a calculated one from the Alexandria database"}, "values": {"electron_mass_mₑ": 9.1, "electron_masses_by_direction_mₑ": {"along b": 3.6, "along [101]": 21, "at 22° from a": "over 50"}, "electron_mass_within_layers_mₑ": 6.9, "electron_density_of_states_mass_mₑ": 8.0, "effective_density_of_conduction_states_at_300_K_per_cm3": 5.7e+20, "conduction_bottom_at": "zone-boundary point k = (0.5, 0, −0.5)", "distance_to_the_next_conduction_band_of_its_spin_eV": 0.0, "distance_to_the_conduction_bottom_of_the_other_spin_eV": 0.15, "hole_mass_mₑ": 1.9, "hole_masses_by_direction_mₑ": {"along b": 0.67, "at 2° from a": 27, "at 2° from the normal to the ab plane": "over 50"}, "hole_mass_within_layers_mₑ": 1.3, "hole_density_of_states_mass_mₑ": 2.7, "effective_density_of_valence_states_at_300_K_per_cm3": 1.1e+20, "valence_top_at": "Γ", "distance_to_the_next_valence_band_of_its_spin_eV": 0.16, "distance_to_the_valence_top_of_the_other_spin_eV": 0.88}, "ground_state": {"method": "r²SCAN+rVV10", "program": "dft", "energy_above_hull_meV_per_atom": 63, "magnetic_order": "ferromagnetic", "kind_of_order_is_decided_in_this_method": false}, "notes_on_the_results": {"notes": ["Electrons, whose edge lies at the zone-boundary point k = (0.5, 0, −0.5): 3.64 mₑ along b, 21.3 along [101] and 110 at 22° from a, with a harmonic mean of 9.06. Within the layers the mass runs from 3.64 mₑ along b to 69 along a, with a harmonic mean of 6.91, or 6.78 with the heavier counted as 50. Their density-of-states mass, that of one band with both spins which would hold as many carriers as all their valleys do, is 8.02 mₑ. At the edge's own wavevector, the next band of its spin lies 0.40 eV higher. Among the states within 0.1 eV of the edge, that vertical distance falls to zero. The other spin's edge lies about 0.15 eV higher.", "Holes, whose edge lies at Γ: 0.67 mₑ along b, 27.4 at 2° from a and 99 at 2° from the normal to the ab plane, with a harmonic mean of 1.94. Within the layers the mass runs from 0.67 mₑ along b to 27.5 along a, with a harmonic mean of 1.30. Their density-of-states mass, that of one band with both spins which would hold as many carriers as all their valleys do, is 2.70 mₑ. At the edge's own wavevector, the next band of its spin lies 0.27 eV lower. Among the states within 0.1 eV of the edge, that vertical distance falls to about 0.16 eV. The other spin's edge lies about 0.88 eV lower.", "HSE06 puts the conduction bottom at Γ, so the electrons' masses may differ from these.", "The gap of these bands, 0.66 eV, is well under HSE06's, 1.75, so their edges may be other states than the real ones, or have other shapes.", "The remaining notes are on the crystal's structure and ground state.", "The ground state's moments on plutonium are the spins alone, without the orbital moments that spin–orbit coupling brings. The real moments on plutonium, and their order, may be quite different, or they may vanish.", "The magnetic order is undecided, since the lowest states are too close to rank with confidence."]}, "run_times": {"this_property": ["r²SCAN+rVV10 single point with band energies, 6 runs (12 atoms, 160 k-points, spin-polarised): from 74 s (bands at 168 k-points) to 3.1 min (bands at 320 k-points) on 16 vCPUs, summing to 14 min.", "BoltzTraP2, band interpolation and Boltzmann transport (12 atoms, 11 bands, 721 irreducible k-points): 22 s on 4 vCPUs (AMD EPYC).", "Together these used 3.7 vCPU-hours."]}}